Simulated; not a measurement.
{"material": "amorphous Ge₂₅Sb₁₅Te₆₀", "family": "infrared chalcogenide glasses", "design": {"base": "Te", "second": "Sb", "second_percent": 15, "third": "Ge", "third_percent": 25, "fourth": null, "fourth_percent": 0}, "nominal_atomic_percent": {"Ge": 25.0, "Sb": 15.0, "Te": 60.0}, "method": "One cell of this glass, which learned potentials quenched from the melt and DFT then relaxed. One cell's values scatter about the glass's. The melts were cooled under a load, which was chosen to bring six trial glasses near their measured densities. So fast a quench leaves more disorder than a real glass has, and the composition may really crystallise or unmix. VASP then calculated the cells in r²SCAN+rVV10 at one k-point, without spin. A cell counts as relaxed if no force is over 0.15 eV/Å. A learned potential proposes how the ions follow a strain or a field, and directions in which it slides are pinned. That can leave one cell's modulus a fifth too high. The moduli are Voigt's averages, an upper bound. Neighbours are counted within 0.4 Å of the sum of their covalent radii but not across four-membered rings, and their means are over the atoms. The mean bond length averages each kind of bond's median. The formation energy is from the elements' crystals and molecules, whose runs had their own cutoff and k-meshes, with no correction. The electrons' responses are plain r²SCAN's. The spectrum is of independent electrons on a finer mesh, with the empty bands raised by HSE06's shift. Tauc's line is fitted where α is 100,000 to 400,000 per cm. The index is at 1550 nm, from that spectrum alone. The index leaves out the defects' absorption, below the Tauc gap or under 0.25 eV in r²SCAN. A nearly gapless cell's index can be a fifth from the others'.", "check_against_measurements": {"summary": "Against measurements on chalcogenide films and glasses, this method's mean error, and its root-mean-square error in a change, were: density 3% low and 4% (32 cases, and 1 with no value); Young's modulus 14% low and 20% (32 cases); index 7% high and 11% (18 cases); dielectric constant κ 4% high and 24% (8 cases, and 2 with no value); Tauc gap 22% low and 29% (27 cases). Over amorphous materials of all sorts, they were 1% high and 2% for 50 bond lengths, and 1% high and 13% for 53 coordination numbers. Between like materials the Tauc gap did no better than predicting no change. There were too few cases to judge dielectric constant κ. No formation energy or thermal conductivity was compared.", "properties": {"density": {"bar": "met", "least_change_taken_as_resolved": "10%"}, "Young's modulus": {"bar": "missed, with an error in a change of 20%, against a bar of 13% and 44% for predicting no change", "least_change_taken_as_resolved": "22%"}, "refractive index": {"bar": "missed, with an error in a change of 11%, against a bar of 3.5% and 22% for predicting no change", "least_change_taken_as_resolved": "13%"}, "mean bond length": {"bar": "missed, with an error in a change of 2.7% among films, against a bar of 2% and 22% for predicting no change", "least_change_taken_as_resolved": "4%"}, "mean coordination number": {"bar": "missed, with an error in a change of 13% (15% among films), against a bar of 10% and 69% for predicting no change", "least_change_taken_as_resolved": "17%"}}, "failed": {"Tauc gap, between like materials": "an error in a change of 29%, against a bar of 9% and 24% for predicting no change"}}, "atoms_in_the_cell": {"Ge": 24, "Sb": 14, "Te": 58}, "density_g_per_cm3": 5.692, "youngs_modulus_gpa": 24.696, "mean_coordination": 2.729, "mean_bond_length_angstrom": 2.752, "formation_energy_ev_per_atom": 0.028, "bulk_modulus_gpa": 19.759, "shear_modulus_gpa": 9.559, "failures": [], "structure_from_the_learned_potential": {"cubic_cell_side_angstrom": 14.599, "positions_angstrom": {"Ge": [[7.747, 14.033, 14.499], [4.443, 8.744, 14.385], [11.074, 13.793, 6.297], [7.617, 11.08, 12.028], [5.639, 3.498, 4.477], [5.318, 0.519, 11.274], [5.328, 6.634, 3.233], [12.65, 10.686, 4.118], [2.901, 0.214, 8.366], [7.564, 7.629, 13.183], [13.863, 9.515, 10.646], [13.068, 7.474, 14.206], [10.78, 7.828, 1.883], [12.432, 4.041, 2.343], [3.324, 8.723, 5.461], [13.898, 8.369, 7.082], [13.345, 4.936, 6.194], [10.504, 3.011, 14.116], [2.998, 0.276, 0.193], [6.748, 8.751, 3.141], [14.014, 2.092, 13.066], [14.172, 3.927, 0.204], [6.927, 1.437, 4.609], [2.664, 3.968, 12.079]], "Sb": [[14.584, 13.827, 1.688], [1.443, 10.791, 14.18], [8.724, 7.671, 9.532], [2.794, 0.634, 4.169], [9.133, 11.366, 8.236], [10.472, 11.741, 1.233], [0.319, 11.865, 7.239], [9.214, 1.48, 3.095], [6.833, 0.243, 7.029], [6.694, 4.172, 11.329], [9.017, 1.763, 8.254], [4.303, 11.491, 9.297], [4.388, 5.367, 7.955], [14.187, 5.476, 9.853]], "Te": [[13.303, 7.23, 2.278], [10.637, 14.202, 9.106], [5.509, 13.254, 13.486], [9.911, 9.971, 10.851], [2.833, 6.553, 4.117], [5.342, 0.096, 3.053], [7.949, 2.004, 0.342], [2.333, 8.743, 1.312], [14.223, 14.254, 5.527], [10.721, 1.876, 5.821], [1.763, 2.025, 1.943], [0.938, 9.814, 5.096], [8.491, 12.812, 5.75], [8.244, 8.981, 7.053], [9.64, 13.009, 13.064], [2.649, 13.455, 10.614], [7.141, 4.905, 8.615], [4.932, 10.367, 4.294], [12.24, 10.825, 6.987], [11.961, 1.533, 1.327], [8.983, 5.459, 12.226], [10.11, 9.75, 3.535], [11.658, 1.709, 12.003], [8.089, 13.02, 2.278], [13.054, 11.772, 11.631], [8.947, 5.989, 1.767], [3.307, 5.99, 10.583], [6.537, 5.761, 5.439], [13.915, 13.615, 9.729], [0.597, 1.253, 7.621], [5.302, 6.344, 13.945], [1.871, 5.182, 14.239], [6.333, 8.455, 10.811], [14.104, 3.337, 4.309], [5.522, 4.333, 2.004], [10.779, 8.766, 14.028], [4.384, 2.33, 13.144], [12.05, 7.016, 5.393], [7.906, 1.604, 11.23], [1.292, 9.592, 9.082], [3.248, 3.116, 5.452], [3.68, 9.969, 12.211], [3.708, 12.894, 6.775], [6.428, 10.074, 0.793], [4.396, 8.248, 7.821], [0.445, 8.33, 12.68], [11.79, 13.205, 3.575], [0.856, 2.564, 10.861], [0.922, 5.906, 7.317], [9.813, 4.269, 3.816], [0.556, 14.325, 13.497], [12.283, 3.917, 8.392], [13.549, 11.135, 1.115], [12.309, 7.697, 9.571], [6.936, 12.63, 9.782], [12.547, 5.183, 13.047], [4.699, 2.024, 8.803], [2.551, 12.569, 1.872]]}}, "structure_relaxed_by_dft": {"cubic_cell_side_angstrom": 14.682, "positions_angstrom": {"Ge": [[8.023, 14.304, 14.575], [4.355, 8.847, 0.006], [11.041, 13.798, 6.292], [7.596, 11.087, 12.033], [5.828, 3.576, 4.528], [5.336, 0.513, 11.517], [5.396, 6.634, 3.155], [12.594, 10.483, 4.447], [3.044, 0.268, 8.399], [7.449, 7.629, 13.43], [13.988, 9.435, 10.757], [13.247, 7.365, 14.304], [10.881, 7.828, 1.965], [12.514, 4.035, 2.239], [3.4, 8.906, 5.423], [13.915, 8.339, 7.166], [13.436, 4.883, 6.22], [10.524, 3.313, 14.102], [2.851, 0.119, 14.653], [6.886, 8.743, 3.098], [14.029, 2.105, 12.917], [14.156, 3.832, 0.054], [7.092, 1.474, 4.696], [2.731, 4.007, 12.158]], "Sb": [[14.531, 14.477, 1.743], [1.245, 10.857, 14.397], [8.723, 7.708, 9.759], [2.984, 0.687, 4.187], [9.168, 11.419, 8.381], [10.028, 11.399, 0.595], [0.402, 11.815, 7.199], [9.327, 1.64, 3.019], [6.915, 0.195, 7.091], [6.662, 4.07, 11.258], [9.123, 1.777, 8.173], [4.132, 11.406, 9.463], [4.442, 5.477, 8.011], [14.273, 5.47, 9.906]], "Te": [[13.438, 7.258, 2.314], [10.863, 14.333, 8.948], [5.706, 13.498, 13.702], [9.964, 10.029, 10.992], [2.932, 6.659, 4.131], [5.492, 0.19, 3.037], [7.949, 2.168, 0.363], [2.218, 8.859, 1.525], [14.497, 14.286, 5.599], [10.866, 1.798, 5.793], [1.904, 1.975, 1.86], [0.872, 9.779, 5.016], [8.541, 12.779, 5.821], [8.373, 8.984, 7.252], [9.84, 13.244, 13.006], [2.775, 13.75, 10.806], [7.229, 4.969, 8.593], [5.059, 10.475, 4.152], [12.276, 10.831, 7.175], [11.929, 1.51, 1.247], [8.858, 5.374, 12.416], [10.067, 9.716, 3.593], [11.617, 2.007, 11.866], [8.541, 13.213, 2.222], [13.046, 11.752, 11.514], [9.026, 5.963, 1.766], [3.406, 6.053, 10.646], [6.665, 5.894, 5.408], [14.458, 13.527, 9.88], [0.724, 1.241, 7.693], [5.114, 6.448, 14.103], [1.801, 5.057, 14.368], [6.322, 8.598, 11.067], [14.197, 3.342, 4.265], [5.538, 4.264, 2.006], [10.918, 8.594, 14.11], [4.503, 2.431, 13.278], [12.055, 6.944, 5.472], [7.891, 1.504, 11.19], [1.336, 9.522, 9.177], [3.346, 3.272, 5.342], [3.588, 10.533, 12.773], [3.641, 12.806, 6.945], [6.537, 10.075, 0.766], [4.494, 8.413, 7.784], [0.544, 8.266, 12.782], [12.152, 13.031, 3.796], [0.981, 2.586, 10.858], [0.928, 5.89, 7.346], [9.921, 4.341, 3.873], [0.165, 14.359, 13.586], [12.388, 3.872, 8.443], [12.798, 11.762, 1.247], [12.353, 7.684, 9.64], [6.816, 12.617, 9.838], [12.599, 5.19, 12.98], [4.859, 2.076, 8.755], [2.28, 12.739, 1.827]]}}, "run_times": ["melt and quench on a learned NEP in LAMMPS, and an anneal on PET-MAD-S 1.6, 6 runs (96 to 104 atoms): 1,135 to 1,583 s each on 4 vCPUs (AMD EPYC).", "r²SCAN+rVV10 relaxation in VASP, 5 runs (96 to 104 atoms): 1,068 to 2,344 s each on 16 vCPUs (AMD EPYC, Intel Xeon).", "r²SCAN response to a field in VASP, 3 runs (96 to 104 atoms): 2,784 to 4,110 s each on 16 vCPUs (AMD EPYC).", "r²SCAN+rVV10 force constants in VASP, 3 runs (96 to 104 atoms): 434 to 1,099 s each on 16 vCPUs (AMD EPYC).", "r²SCAN+rVV10 elastic constants in VASP, 5 runs (96 to 104 atoms): 1,196 to 2,015 s each on 16 vCPUs (AMD EPYC, Intel Xeon).", "HSE06 levels in VASP, 3 runs (96 to 104 atoms): 215 to 376 s each on 16 vCPUs (AMD EPYC, Intel Xeon).", "r²SCAN optical spectrum in VASP, 3 runs (96 to 104 atoms): 439 to 1,000 s each on 16 vCPUs (AMD EPYC, Intel Xeon)."]}